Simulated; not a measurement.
{"formula": "Ti2VSb", "space_group": "Ama2", "property": "Mössbauer parameters", "of": {"nucleus": "121Sb"}, "method": {"name": "r²SCAN", "program": "dft", "known_error": "In our tests its isomer shifts missed 16 measured ones by 0.5 mm/s on average, and its quadrupole couplings missed 83 measured ones of various elements, three of them Sb's, by 10% in the median."}, "notes": ["The parameters are for atoms at rest. Velocities are for the γ ray of 37.13 keV. The coupling is eQVzz, for the ground level's tabulated quadrupole moment Q of −543 mb (Stone, IAEA, INDC(NDS)-0833, 2021).", "The hyperfine field rests on the calculated magnetic order, leaves out its orbital and dipolar parts, and isn't given as a value. At Sb in Pd₂MnSb it was 15% too large (Phys. Rev. C 13, OSTI 7362589).", "The isomer shift is against InSb, from the density at the nucleus by a straight line that is fitted to the measured shifts of 16 sites. In our tests that line put InSb itself at +0.47 mm/s, and not at zero. How well it ranks similar crystals hasn't been tested.", "Spin–orbit coupling is left out, which can move the gradients at and beside Sb. In our tests it moved some heavy elements' by next to nothing, and Bi's in Bi₂Se₃ by over half.", "The gradients are those of the magnetic state, whose order, uneven filling of the orbitals or slight distortion can give a site a gradient or an asymmetry that the structure's symmetry forbids.", "The remaining notes are on the crystal's structure and ground state.", "r²SCAN can give a metal moments that are too large, or that the real one lacks, and can choose the wrong order."], "caution": "The crystal's structure or ground state is in some doubt; see the notes after the results.", "structure": {"cell": {"a": 5.102, "b": 7.31, "c": 7.261}, "sites": [["Ti", "4a", 0, 0, 0], ["Ti", "4b", 0.25, 0.1213, 0.3739], ["V", "4b", 0.25, 0.376, 0.1245], ["Sb", "4b", 0.25, 0.2486, 0.7488]], "relaxed_in": "r²SCAN", "starting_structure": "a calculated one from the Open Quantum Materials Database"}, "values": {"sites": {"Sb": {"isomer_shift_mm_per_s": 3.1, "quadrupole_coupling_mm_per_s": -1.21, "Vzz_1e21_V_per_m2": 2.76, "asymmetry": 0.63, "Vzz_axis": "at 62° to its shortest bond (to V)", "contact_hyperfine_field_T": null}}}, "ground_state": {"method": "r²SCAN", "program": "dft", "energy_above_hull_meV_per_atom": 47, "magnetic_order": "antiferromagnetic"}, "notes_on_the_results": {"notes": ["At Sb the calculation gives a contact hyperfine field of size 0.9 T.", "By Löwdin's projections, Sb's valence shell holds 1.48 s and 3.91 p electrons, of which the p orbital along the axis of Vzz holds 1.29 electrons, and the two across it 1.31 each on average. These counts move charge from anions to cations, so they compare only between sites with like neighbours, and to about 0.03 electron. In our tests an imbalance of under 0.2 electron followed the gradient poorly. In a few test crystals an s electron was worth about −19 mm/s of shift, and a p electron +1.", "The remaining notes are on the crystal's structure and ground state.", "In its magnetic order, a distortion shifts atoms by up to 0.04 Å, which is averaged out in the structure that is given."]}, "run_times": {"this_property": ["r²SCAN single point with electric field gradients, 2 runs (32 atoms, spin-polarised): 1.8 min (105 k-points) and 3.3 min (192 k-points) on 16 vCPUs (AMD EPYC).", "r²SCAN single point (32 atoms, 192 k-points, spin-polarised): 3.7 min on 16 vCPUs (AMD EPYC).", "Together these used 2.4 vCPU-hours."]}}